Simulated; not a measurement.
{"formula": "Cs2Zn3NpF12", "space_group": "R-3m", "property": "Bader charges", "method": {"name": "r²SCAN+U (U = 1 eV on Np), with Bader's analysis of the density", "program": "our DFT code", "known_error": "In our tests on over 100 crystals, our DFT code's and VASP's mean charges of an element differed by 0.01 e in the median, and by about 0.3 e at most, in perchlorates, where our DFT code's match a calculation with all the electrons."}, "notes": ["A Bader charge is not an oxidation state: in a salt it's usually smaller, and in an alloy it also counts how the atoms share the space.", "Our own script averages the atoms' charges, and gives any maximum of the density on a bond between two like atoms of a non-metal or metalloid to those atoms.", "The values leave out spin–orbit coupling.", "The remaining notes are on the crystal's structure and ground state.", "The ground state's moments on neptunium are the spins alone, without the orbital moments that spin–orbit coupling brings. The real moments on neptunium, and their order, may be quite different, or they may vanish.", "r²SCAN+U can choose the wrong magnetic order, or give one to a crystal that really has none."], "caution": "The crystal's structure or ground state is in some doubt; see the notes after the results.", "structure": {"cell": {"a": 7.476, "c": 19.397}, "sites": [["Cs", "6c", 0, 0, 0.4009], ["Zn", "9d", 0.5, 0, 0.5], ["Np", "3a", 0, 0, 0], ["F", "18h", 0.1297, 0.8703, 0.1727], ["F", "18h", 0.1452, 0.8548, 0.9434]], "relaxed_in": "r²SCAN+U (U = 1 eV on Np)", "starting_structure": "a calculated one from the Alexandria database"}, "values": {"mean_charges_e": {"Cs": 0.94, "Zn": 1.52, "Np": 2.79, "F": -0.77}, "mean_basin_volumes_Å3": {"Cs": 38.0, "Zn": 8.6, "Np": 16.8, "F": 15.6}}, "ground_state": {"method": "r²SCAN+U", "program": "our DFT code", "energy_above_hull_meV_per_atom": 29, "magnetic_order": "ferromagnetic", "kind_of_order_is_decided_in_this_method": false}, "notes_on_the_results": {"notes": ["The basins leave out 3% of the cell, where the density is under 0.001 electrons per bohr³.", "The remaining notes are on the crystal's structure and ground state.", "The magnetic order is undecided, since the lowest states are too close to rank with confidence. The spins lie 7.5 Å or more apart and hardly couple, so they would be paramagnetic at all but the lowest temperatures."]}, "run_times": {"this_property": ["Our DFT code, r²SCAN+U single point with Bader charges (18 atoms, 128 k-points, spin-polarised): 24 s on 16 vCPUs (Intel Xeon)."]}}